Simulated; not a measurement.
{"material": "amorphous TiO₂", "defect": "C in place of Ti", "method": "These results are calculated by density functional theory, in the hybrid HSE06 unless a key names another functional. The film is modelled by 6 periodic cells, with no surface, which were chosen from 8 for a low energy and a wide gap. First the learned potential PET-MAD-S 1.6 quenched them from the melt at about 50 K/ps, with springs to keep hot anions from pairing. r²SCAN then aged each by keeping whichever of over 100 local disturbances lowered it, and r²SCAN+rVV10 relaxed it to zero stress. Plain r²SCAN then relaxed its atoms once more. Each site is a random Ti atom of a cell. The film only relaxes about the defect, and isn't melted or annealed with it, so an impurity that was there during growth may be bonded otherwise. Our plane-wave PAW DFT code relaxed each charge at fixed volume and spin, first in r²SCAN (500 eV) from distorted starts and from the neighbouring charges' structures, and then in HSE06 (450 eV) from the best of those, at Γ. Spin–orbit coupling and zero-point motion are left out. Charged cells have Kumagai and Oba's correction, and vertical levels that of Gake et al., both in our own code, with the film's dielectric constants from perturbation theory in r²SCAN, at Γ in one to three of its cells.", "known_error": "In our tests, mostly on vacancies, H and main-group guests in oxides and nitrides, a site's thermodynamic level in HSE06 moved by 0.05 eV in VASP at the same structures (root mean square), by 0.2 in a cell four times as large, and by 0.2 with 60% more starts, which moved a mean of six sites by 0.1. Most hardly moved, and a few by 1 eV or more. Those starts moved HSE06's vertical levels by 0.4 eV, and formation energies in both HSE06 and r²SCAN by 0.2, apart from two sites in Si₃N₄. Where we compared them, HSE06's gaps of such cells lay from about 1.5 eV under measured ones (SiO₂ and AlN) to about 1 over (Nb₂O₅), so whether a level near an edge is in a real film's gap isn't settled.", "check_against_measurements": "In HSE06, eleven vertical levels in amorphous oxides were 0.9 eV from measured absorption, photoemission and detrapping energies (root mean square), which misses our bar of 0.6, though an absorption also has the attraction that these leave out. The error in a change was 1.2 eV, against 2.1 for predicting none. HSE06's thermodynamic levels in two silicate glasses failed against redox potentials in melts: under 80% of pairs were in order, and changes were worse than predicting none. A melt compensates each charge and these cells don't, and the errors follow the defect's charge, by about 1 eV for each unit.", "definitions": "A level is the Fermi level at which two relaxed charges are equal in energy, whatever barrier lies between them. A vertical level keeps the atoms of its first charge, and has no attraction between electron and hole. Each method's edges are its own highest filled and lowest empty levels of the same cell with nothing added. They can be tail states, and they and the film's own traps can lie on the miscoordinated atoms that a fast quench leaves. U is the level at which a charge gains an electron less that at which it loses one. It is given only at sites where every carrier is on or beside the defect, and the spin on the C changes in both steps with no bond between anions made or broken, so its mean needn't be the difference of the mean levels. A carrier counts as spread if under about half of it lies in a sphere of 15 atoms' volume. So small a cell can't hold a shallow, hydrogen-like state. A state with no unpaired electron is spin-restricted. Each method has its own state of each charge, which is the lowest that it found, except that one with a spread carrier has to be 0.7 eV lower to count, and one with a carrier trapped elsewhere 0.5 eV. Charges that weren't tried can be lower, as the film itself can trap further carriers. A bond is any contact within 0.45 Å of the covalent radii's sum that no third atom bridges at over 80°. Formation energies have the Fermi level at the method's own valence edge, and exchange atoms with graphite and ω-Ti. They leave out what the glass itself gained, where undoing the defect shows a gain. If the C held all the change, its formal valence would be the charge plus 4.", "charges_tried": ["+1", "0", "−1", "−2"], "sites": 6, "levels": [{"charges": "+1/0", "above_valence_edge_in_hse06_ev": {"mean": 1.14, "standard_deviation": 0.24, "sites": 6}, "below_conduction_edge_in_hse06_ev": {"mean": 3.1, "standard_deviation": 0.23, "sites": 6}, "above_valence_edge_by_site_in_hse06_ev": [1.22, 1.34, 0.97, 1.39, 1.16, 0.75], "above_valence_edge_where_all_carriers_are_on_or_beside_the_defect_in_hse06_ev": {"mean": 0.86, "standard_deviation": 0.16, "sites": 2}, "above_valence_edge_in_r2scan_ev": {"mean": 0.46, "standard_deviation": 0.23, "sites": 6}, "notes_on_hse06": ["At 4 of the 6 sites a carrier lies mainly on the film's atoms beyond the defect's first neighbours at charge +1, in a trap that the film has anyway or that the defect made.", "At 2 of the 6 sites the spin changes on the atoms beside the C, and hardly on the C itself."]}, {"charges": "0/−1", "above_valence_edge_in_hse06_ev": {"mean": 3.45, "standard_deviation": 0.2, "sites": 6}, "below_conduction_edge_in_hse06_ev": {"mean": 0.79, "standard_deviation": 0.17, "sites": 6}, "above_valence_edge_by_site_in_hse06_ev": [3.51, 3.63, 3.64, 3.25, 3.53, 3.16], "above_valence_edge_in_r2scan_ev": {"mean": 2.82, "standard_deviation": 0.09, "sites": 6}, "notes_on_hse06": ["At all 6 sites a carrier lies mainly on the film's atoms beyond the defect's first neighbours at charge −1, in a trap that the film has anyway or that the defect made."]}, {"charges": "−1/−2", "above_valence_edge_in_hse06_ev": {"mean": 3.69, "standard_deviation": 0.08, "sites": 6}, "below_conduction_edge_in_hse06_ev": {"mean": 0.55, "standard_deviation": 0.09, "sites": 6}, "above_valence_edge_by_site_in_hse06_ev": [3.62, 3.75, 3.78, 3.59, 3.65, 3.75], "above_valence_edge_in_r2scan_ev": {"mean": 3.01, "standard_deviation": 0.12, "sites": 6}, "notes_on_hse06": ["At all 6 sites a carrier lies mainly on the film's atoms beyond the defect's first neighbours at charge −1 and −2, in a trap that the film has anyway or that the defect made."]}], "vertical_levels": [{"from_charge": "+1", "to_charge": "0", "above_valence_edge_in_hse06_ev": {"mean": 2.44, "standard_deviation": 0.14, "sites": 2}, "below_conduction_edge_in_hse06_ev": {"mean": 1.78, "standard_deviation": 0.09, "sites": 2}, "above_valence_edge_by_site_in_hse06_ev": [null, null, 2.55, null, null, 2.34], "notes_on_hse06": ["At 4 of the 6 sites there is no value, as a carrier lay away from the defect, the orbital nearest the gap wasn't the defect's, the changed state wasn't found on it, or a calculation failed. The mean leaves such sites out."]}], "states_in_hse06": [{"charge": "+1", "sites_by_where_its_carriers_lie": {"some trapped elsewhere in the film": 4, "on or beside the defect": 2}, "sites_where_it_is_the_lowest_of_the_charges_tried_somewhere_in_the_gap": 6, "sites_by_unpaired_electrons": {"1": 6}, "sites_by_element_with_most_spin": {"O": 6}, "the_guests_spin_and_bonds_are_of": "the 2 of these sites with no carrier elsewhere", "spin_on_the_added_C_where_the_state_has_unpaired_electrons": {"mean": -0.01, "standard_deviation": 0.0, "sites": 2}, "bonds_of_the_added_C": {"O": {"mean_number": 3.0, "mean_length_angstrom": 1.27}}, "formation_energy_in_r2scan_ev": {"mean": 5.81, "standard_deviation": 0.25, "sites": 6}}, {"charge": "0", "sites_where_it_is_the_lowest_of_the_charges_tried_somewhere_in_the_gap": 6, "sites_by_unpaired_electrons": {"0": 6}, "bonds_of_the_added_C": {"O": {"mean_number": 3.0, "mean_length_angstrom": 1.28}}, "formation_energy_in_r2scan_ev": {"mean": 6.27, "standard_deviation": 0.24, "sites": 6}}, {"charge": "−1", "sites_by_where_its_carriers_lie": {"some trapped elsewhere in the film": 6}, "sites_where_it_is_the_lowest_of_the_charges_tried_somewhere_in_the_gap": 6, "sites_by_unpaired_electrons": {"1": 6}, "sites_by_element_with_most_spin": {"Ti": 6}, "spin_on_the_added_C_where_the_state_has_unpaired_electrons": {"mean": 0.0, "standard_deviation": 0.0, "sites": 6}, "bonds_of_the_added_C": {"O": {"mean_number": 3.0, "mean_length_angstrom": 1.28}}, "formation_energy_in_r2scan_ev": {"mean": 9.09, "standard_deviation": 0.22, "sites": 6}}, {"charge": "−2", "sites_by_where_its_carriers_lie": {"some trapped elsewhere in the film": 6}, "sites_where_it_is_the_lowest_of_the_charges_tried_somewhere_in_the_gap": 6, "sites_by_unpaired_electrons": {"2": 6}, "sites_by_element_with_most_spin": {"Ti": 6}, "spin_on_the_added_C_where_the_state_has_unpaired_electrons": {"mean": 0.0, "standard_deviation": 0.0, "sites": 6}, "bonds_of_the_added_C": {"O": {"mean_number": 3.0, "mean_length_angstrom": 1.27}}, "formation_energy_in_r2scan_ev": {"mean": 12.1, "standard_deviation": 0.24, "sites": 6}}], "film": {"cells": 6, "atoms_in_a_cell": {"O": 72, "Ti": 36}, "atoms_of_all_its_cells_by_number_of_bonds_in_r2scan": {"O": {"2": 92, "3": 292, "4": 48}, "Ti": {"4": 3, "5": 57, "6": 137, "7": 19}}, "density_in_r2scan_rvv10_g_per_cm3": 3.85, "static_dielectric_constant_in_r2scan": 33.0, "electronic_dielectric_constant_in_r2scan": 5.6, "gap_in_hse06_ev": 4.24, "gap_in_r2scan_ev": 2.98, "cells_found_to_trap_one_hole_stably_with_nothing_added_in_hse06": "6 of 6", "level_of_that_hole_above_valence_edge_in_hse06_ev": {"mean": 1.12, "standard_deviation": 0.08, "sites": 6}, "cells_found_to_trap_one_electron_stably_with_nothing_added_in_hse06": "6 of 6", "level_of_that_electron_above_valence_edge_in_hse06_ev": {"mean": 3.54, "standard_deviation": 0.08, "sites": 6}}, "run_times": ["a batch of r²SCAN relaxations in our DFT code, 138 runs (108 atoms): 12 to 995 s each on 16 vCPUs (AMD EPYC, Intel Xeon).", "a batch of HSE06 relaxations in our DFT code, 42 runs (108 atoms): 41 to 1,527 s each on 16 vCPUs (AMD EPYC).", "a batch of HSE06 single points in our DFT code, 2 runs (108 atoms): 42 to 52 s each on 16 vCPUs (AMD EPYC)."]}